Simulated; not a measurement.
{"formula": "DyCo4B4", "space_group": "P4_2/nmc", "property": "plasma frequency and Fermi velocity", "method": {"name": "r²SCAN", "program": "Our DFT code and BoltzTraP2 26.3.1", "known_error": "In our tests on 28 metals, its plasma frequencies missed the measured ones by 13% in the median and were mostly too high, most of all in the magnets Fe and FeSn, at 1.7 and 2.6 times the measured."}, "notes": ["BoltzTraP2 interpolated the bands from 3430 irreducible k-points. The sums over the Fermi surface are at 300 K, without spin–orbit coupling, averaged over magnetic domains. The plasma frequency is Drude's, unscreened. All electrons are taken to have one mean free path λ, which isn't calculated. Correlations that make electrons heavier are left out.", "These are the figures of the magnetic order that is given, and can change much with that order.", "The remaining notes are on the crystal's structure and ground state.", "A real form can lie above another if it is made at high pressure or temperature. DFT can also misrank two forms, as r²SCAN puts rutile above anatase, and hcp Co above bcc.", "Dy is calculated as trivalent, with its 4f electrons held in the core, so their moment and levels are left out. Its PAW file is pslibrary's, regenerated with an added f projector that was set by agreement with VASP.", "r²SCAN puts the magnetic metals Cr, Fe and Co too low in energy beside many of their compounds, so one that has been made can seem unstable, most of all where that element is among its competing phases.", "r²SCAN can give a metal moments that are too large, or that the real one lacks, and can choose the wrong order."], "caution": "The crystal's structure or ground state is in some doubt; see the notes after the results.", "structure": {"origin_choice": 2, "cell": {"a": 4.99, "c": 6.92}, "sites": [["Dy", "2a", 0.75, 0.25, 0.75], ["Co", "8g", 0.25, 0.5043, 0.6156], ["B", "8g", 0.25, 0.0744, 0.9097]], "relaxed_in": "r²SCAN", "starting_structure": "a calculated one from the Materials Project"}, "values": {"plasma_frequency_eV": 2.2, "rms_fermi_velocity_1e5_m_per_s": 2.16, "resistivity_times_mean_free_path_1e-16_ohm_m2": 24.7, "lowest_plasma_frequency_eV": 1.42, "highest_plasma_frequency_eV": 2.5, "resistivity_times_mean_free_path_along_best_axis_1e-16_ohm_m2": 20.1, "resistivity_times_mean_free_path_along_worst_axis_1e-16_ohm_m2": 45.6}, "ground_state": {"method": "r²SCAN", "program": "our DFT code", "energy_above_hull_meV_per_atom": 11, "magnetic_order_without_4f_moments": "antiferromagnetic", "kind_of_order_is_decided_in_this_method": false}, "notes_on_the_results": {"notes": ["The plasma frequency is 2.50 eV in the ab plane and 1.42 along c, with a root mean square of 2.20. On their own k-mesh, these sums have 0.38 states per eV and atom at the Fermi level.", "The resistivity times λ is 20.1 × 10⁻¹⁶ Ω m² in the ab plane and 45.6 along c, with a harmonic mean of 24.7.", "The remaining notes are on the crystal's structure and ground state.", "The crystal lies 11 meV per atom above another structure of this formula, one built by analogy with a form of SmCo₄B₄, in space group P4_2/n.", "The magnetic order is undecided, since the lowest states are too close to rank with confidence.", "In its magnetic order, a distortion strains the crystal by up to 0.5% and shifts atoms by up to 0.05 Å, which is averaged out in the structure that is given."]}, "run_times": {"this_property": ["Our DFT code, r²SCAN single point with band energies, 30 runs (36 atoms, 256 k-points, spin-polarised): from 95 s (bands at 72 k-points) to 4.4 min (bands at 264 k-points) on 16 vCPUs, summing to 88 min.", "BoltzTraP2, band interpolation and Boltzmann transport, 4 runs (36 atoms, 22 bands): from 5 s (72 irreducible k-points) to 12 s (1,190 irreducible k-points) on 4 vCPUs, summing to 29 s.", "BoltzTraP2, band interpolation and Boltzmann transport (36 atoms, 22 bands, 3,430 irreducible k-points): 45 s on 32 vCPUs (AMD EPYC).", "Together these used 24 vCPU-hours."]}}